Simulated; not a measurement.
{"material": "amorphous Al₆₂Ta₃₁Zr₇ oxide", "family": "optical oxide films and glasses", "design": {"base": "Al", "second": "Zr", "second_percent": 7, "third": "Ta", "third_percent": 31, "fourth": null, "fourth_percent": 0}, "nominal_atomic_percent": {"Al": 21.79, "O": 64.85, "Ta": 10.9, "Zr": 2.46}, "method": "The learned potential PET-MAD-S 1.6 cooled 6 melts of about 99 atoms (starting temperature 3800 to 4300 K) at 83 to 95 K/ps, with its pressure corrected to DFT's, to 45% of their starting temperature, and then to 300 K in a few ps. r²SCAN+rVV10 then relaxed each glass's atoms and volume at 0 K. Springs kept the hot anions from pairing. So fast a quench leaves more disorder than a real glass has, and the composition may really crystallise or unmix. VASP then calculated the cells in r²SCAN+rVV10 at one k-point, without spin. A cell counts as relaxed if no force is over 0.15 eV/Å. A learned potential proposes how the ions follow a strain or a field, and directions in which it slides are pinned. That can leave one cell's modulus a fifth too high. The moduli are Voigt's averages, an upper bound. Neighbours are counted within 1.32 times the cation's usual distance to its three nearest anions, and their means are over the cations. The mean bond length averages each kind of bond's median. The formation energy is from the elements' crystals and molecules, whose runs had their own cutoff and k-meshes, with no correction. The electrons' responses are plain r²SCAN's. The spectrum is of independent electrons on a finer mesh, with the empty bands raised by HSE06's shift. Tauc's line is fitted where α is 30,000 to 200,000 per cm, and no gap is given where it ends well below the cells' lowest transitions. The index is at 633 nm, from ε∞ in a finite field, with that spectrum's dispersion.", "check_against_measurements": {"summary": "Against measurements on dense films and bulk glasses of oxides and oxynitrides, this method's mean error, and its root-mean-square error in a change, were: density 1% low and 5% (45 cases); Young's modulus 18% low and 21% (29 cases); index 1% high and 3% (34 cases); dielectric constant κ 3% low and 37% (76 cases); Tauc gap 13% low and 23% (31 cases, and 1 with no value). Over amorphous materials of all sorts, they were 1% high and 2% for 50 bond lengths, and 1% high and 13% for 53 coordination numbers. No formation energy or thermal conductivity was compared.", "properties": {"density": {"bar": "met", "least_change_taken_as_resolved": "12%"}, "Young's modulus": {"bar": "missed, with an error in a change of 21% (23% among films), against a bar of 11% and 64% for predicting no change", "least_change_taken_as_resolved": "26%"}, "refractive index": {"bar": "missed, with an error in a change of 4.1% among films, against a bar of 3.5% and 19% for predicting no change", "least_change_taken_as_resolved": "7%"}, "dielectric constant κ": {"bar": "missed, with an error in a change of 37% (45% among films), against a bar of 15% and 90% for predicting no change", "least_change_taken_as_resolved": "57%"}, "Tauc gap": {"bar": "missed, with an error in a change of 23%, against a bar of 9% and 39% for predicting no change", "least_change_taken_as_resolved": "26%"}, "mean bond length": {"bar": "missed, with an error in a change of 2.7% among films, against a bar of 2% and 22% for predicting no change", "least_change_taken_as_resolved": "4%"}, "mean coordination number": {"bar": "missed, with an error in a change of 13% (15% among films), against a bar of 10% and 69% for predicting no change", "least_change_taken_as_resolved": "17%"}}}, "density_g_per_cm3": {"mean": 5.381, "standard_error": 0.066, "cells": 6}, "youngs_modulus_gpa": {"mean": 129.299, "standard_error": 7.181, "cells": 6}, "refractive_index": {"mean": 1.896, "standard_error": 0.019, "cells": 4}, "static_dielectric_constant": {"mean": 12.465, "standard_error": 0.643, "cells": 4}, "tauc_gap_ev": {"mean": 5.091, "standard_error": 0.064, "cells": 4}, "mean_coordination": {"mean": 5.115, "standard_error": 0.048, "cells": 6}, "mean_bond_length_angstrom": {"mean": 1.9, "standard_error": 0.006, "cells": 6}, "formation_energy_ev_per_atom": {"mean": -3.173, "standard_error": 0.004, "cells": 6}, "reuss_lower_bound_on_youngs_modulus_gpa": 118.556, "neighbours": {"Al": {"O": {"number": 4.651, "median_distance_angstrom": 1.812}}, "O": {"Al": {"number": 1.554, "median_distance_angstrom": 1.812}, "Ta": {"number": 0.956, "median_distance_angstrom": 1.977}, "Zr": {"number": 0.259, "median_distance_angstrom": 2.148}}, "Ta": {"O": {"number": 5.677, "median_distance_angstrom": 1.977}}, "Zr": {"O": {"number": 6.667, "median_distance_angstrom": 2.148}}}, "spectrum": {"note": "Near and below the gap it includes the defect states that so fast a quench leaves.", "photon_energy_ev": [4.1, 4.6, 5.1, 5.6, 6.1, 6.6, 7.1, 7.6, 8.1], "epsilon_2": [0.0, 0.003, 0.052, 0.36, 1.247, 2.207, 3.147, 3.449, 3.394]}, "notes_on_the_results": {"remarks": ["HSE06's highest filled and lowest empty levels at Γ, which may be a defect's, lie 4.89, 4.96, 5.07, 4.61 eV apart in the cells. It puts the six levels on each side of the gap 1.15 eV further apart, on average, than r²SCAN does.", "Tauc's line is fitted to the cells' mean r²SCAN spectrum of independent electrons, raised by that much, where α is 30,000 to 200,000 cm⁻¹. α first reaches 10,000 cm⁻¹ at 5.30 eV and 100,000 cm⁻¹ at 5.90 eV.", "The cells' own indices are 1.838, 1.925, 1.911, 1.909, and those cells' mean density is 5.422 g/cm³."]}, "run_times": ["melt and quench on the learned potential PET-MAD-S 1.6 (with VASP's single points, to correct its pressure), 6 runs (97 to 102 atoms): 6,745 to 8,359 s each on 4 vCPUs (AMD EPYC).", "r²SCAN+rVV10 relaxation in VASP, 6 runs (97 to 102 atoms): 188 to 1,429 s each on 16 vCPUs (AMD EPYC, Intel Xeon).", "r²SCAN response to a field in VASP, 4 runs (97 to 100 atoms): 1,382 to 2,753 s each on 16 vCPUs (AMD EPYC).", "r²SCAN+rVV10 force constants in VASP, 4 runs (97 to 100 atoms): 483 to 793 s each on 16 vCPUs (AMD EPYC).", "r²SCAN+rVV10 elastic constants in VASP, 6 runs (97 to 102 atoms): 790 to 1,175 s each on 16 vCPUs (AMD EPYC, Intel Xeon).", "HSE06 levels in VASP, 4 runs (97 to 100 atoms): 114 to 159 s each on 16 vCPUs (Intel Xeon).", "r²SCAN optical spectrum in VASP, 4 runs (97 to 100 atoms): 430 to 544 s each on 16 vCPUs (AMD EPYC, Intel Xeon)."]}